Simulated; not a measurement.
{"formula": "TlCoHfS3", "space_group": "P2_1/m", "property": "magnetic ordering temperature, exchange couplings and magnons", "method": {"name": "r²SCAN linear response, with a classical Monte Carlo", "program": "The DFT code and UppASD 6.0.2", "known_error": "On insulators it came within a fifth of the measured ordering temperature for 10 of 16 in our first test, but within a quarter for only 3 of 11 in a second, where it gave 0.5 to 5 times the measured one."}, "notes": ["These values belong to the calculated collinear order, which may well not be the real one, and another order would have others.", "The spins are turned slightly, with all the electrons free to relax, and the energy is mapped on E = −Σ J e·e over pairs of unit vectors, so a positive J favours parallel spins.", "The response is on a k-mesh of 60 points, with 252 empty bands and a smearing of 0.05 eV.", "The model leaves out anisotropy, which can hold a collinear order against a small gain.", "The Curie–Weiss temperature is much rougher than an ordering temperature, and can have the wrong sign where couplings compete.", "A coupling's neighbours are the number of such pairs that an atom of its first site has, on average.", "With the same couplings, quantum spins S would have mean-field and Curie–Weiss temperatures (S + 1)/S times as large as these classical ones.", "The values leave out spin–orbit coupling.", "The remaining notes are on the crystal's structure and ground state.", "r²SCAN's large moments can open a gap in a chalcogenide or pnictide of Fe, Co or Ni that is really a metal, as FeSe is, though a real gap may also be over twice as wide.", "r²SCAN can choose the wrong magnetic order, or give one to a crystal that really has none.", "r²SCAN puts the magnetic metals Cr, Fe and Co too low in energy beside many of their compounds, so this crystal's energy above the hull may be too high."], "caution": "Some of these results are doubtful; see the notes after them.", "values": {"neel_temperature_K": null, "mean_field_temperature_K": null, "curie_weiss_temperature_K": -333, "model_keeps_the_order": false, "magnon_bandwidth_meV": null, "mean_spins_with_what_they_induce_μB": {"Co": 1.8}, "chief_couplings": [{"pair": "Co–Co", "distance_Å": 2.66, "neighbours": 2, "spins": "opposed", "J_meV": -35.1}, {"pair": "Co–Co", "distance_Å": 3.66, "neighbours": 2, "spins": "parallel", "J_meV": -11.0}, {"pair": "Co–Co", "distance_Å": 5.83, "neighbours": 2, "spins": "opposed", "J_meV": 3.1}, {"pair": "Co–Co", "distance_Å": 8.09, "neighbours": 2, "spins": "parallel", "J_meV": 0.15}, {"pair": "Co–Co", "distance_Å": 8.26, "neighbours": 2, "spins": "opposed", "J_meV": -0.16}]}, "structure": {"cell": {"a": 8.492, "b": 3.664, "c": 9.295, "beta": 112.36}, "sites": [["Tl", "2e", 0.2329, 0.25, 0.2512], ["Co", "2e", 0.0768, 0.25, 0.6078], ["Hf", "2e", 0.6905, 0.25, 0.1632], ["S", "2e", 0.1146, 0.25, 0.8646], ["S", "2e", 0.5325, 0.25, 0.8581], ["S", "2e", 0.7861, 0.25, 0.4511]], "relaxed_in": "r²SCAN", "starting_structure": "a calculated one from the Alexandria database"}, "ground_state": {"method": "r²SCAN", "program": "dft", "energy_above_hull_meV_per_atom": 4, "magnetic_order": "antiferromagnetic"}, "notes_on_the_results": {"notes": ["With all its spins parallel, the crystal lies 30 meV per spin above this order in r²SCAN, which is far less than in the model. So its spins don't follow the model, and none of these values can be relied on.", "In this calculation it is an insulator.", "All of one atom's couplings add up to: Co +43.6 meV. In such a sum each counts as positive where it favours this order. The model fades them out between 7 and 14 Å, and each sum is of the faded ones, though the chief couplings are given whole. In the model, parallel spins lie 65 meV per spin above this order, with the structure held.", "Cooled in UppASD, the model ends in a spiral or canted state, 5.2 meV per spin below this order. That gain is 19.3% of the cooled state's energy. In that state the Co–Co pairs at 2.66 Å that are opposed in this order have a mean cosine of −0.64, and the Co–Co pairs at 3.66 Å that are parallel in this order have a mean cosine of −0.17.", "In a classical Monte Carlo (UppASD) the cooled state orders at 12 K, against 209 K in mean field. Since that state isn't the collinear order that was calculated, neither of its temperatures is given as a value. Couplings from small turns may not hold so far from the calculated order, so they suggest only that turning some spins would lower it. Its couplings of over a twentieth of the strongest join the spins only into chains. The Monte Carlo's figure then rests on what little holds the order together, and on the shape of the sample that was simulated, so it isn't given as a value. Whether and where the real crystal orders would also depend on quantum fluctuations and on the anisotropy, which is left out.", "The remaining notes are on the crystal's structure and ground state.", "Against the structure on which the magnetic orders were first compared, the lowest one's relaxation strains the crystal by up to 1.4% and shifts atoms by up to 0.10 Å."]}, "run_times": {"this_property": ["r²SCAN single point (24 atoms, 30 k-points, spin-polarised, light settings): 13 s on 16 vCPUs (Intel Xeon).", "r²SCAN single point with exchange couplings (24 atoms, 60 k-points, spin-polarised): 12 min on 32 vCPUs (Intel Xeon).", "UppASD, classical Heisenberg Monte Carlo temperature scan with the model's ground state (4 spins and 160 couplings per cell, supercells of some thousands of spins): 32 s on 16 vCPUs (AMD EPYC).", "Together these used 6.4 vCPU-hours."]}}